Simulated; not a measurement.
{"formula": "KCuFe(PO4)2", "space_group": "P2_1/c", "property": "relaxed structure and formation energy", "method": {"name": "r²SCAN+U (U = 2.5 eV on Fe)", "program": "dft", "known_error": "On oxides and halides with a U in our tests, it missed measured formation enthalpies by 0.03 eV per atom and volumes by 1% on average. Its competing phases and elements may have used any of our builds. Put on one zero, their energies agreed within 0.13 meV per atom in nine of ten, but about one magnetic run in fifty ended in another state."}, "notes": ["A learned potential took the relaxation's first steps, and DFT finished it. No distortion of lower symmetry was looked for, except any that an order of spins or orbitals brings, so the crystal may be unstable against one.", "The hull is built from a list of measured and predicted phases of these elements, in the same method. Most of those were relaxed by a learned potential and then loosely by DFT, which in a few left the potential's cell as it was.", "The energies of the metals with a U, and of O₂, F₂ and Cl₂, each have a shift that is fitted to measured formation enthalpies.", "A label such as P1 counts that element's sites, in the structure's order.", "Our list of phases has no other structure of this formula, so none was compared.", "r²SCAN binds monovalent Cu in oxides too weakly against divalent Cu and the metal, by about 0.1 eV for each Cu atom in our test against measurement. So it makes Cu₂O unstable against CuO and Cu, though the real one is stable.", "Its gap is called direct or indirect in the zone of the magnetic cell, which is twice as large as the crystal's primitive cell and folds its bands.", "r²SCAN+U can choose the wrong magnetic order, or give one to a crystal that really has none."], "caution": "Some of these results are doubtful; see the notes after them.", "structure": {"cell": {"a": 7.996, "b": 9.937, "c": 9.095, "beta": 116.24}, "sites": [["K", "4e", 0.1562, 0.1364, 0.0743], ["Cu", "4e", 0.4197, 0.1211, 0.552], ["Fe", "4e", 0.2289, 0.6257, 0.2432], ["P", "4e", 0.12, 0.5865, 0.8503], ["P", "4e", 0.487, 0.159, 0.8578], ["O", "4e", 0.0314, 0.5142, 0.2545], ["O", "4e", 0.0999, 0.7068, 0.7389], ["O", "4e", 0.1021, 0.6304, 0.0035], ["O", "4e", 0.3134, 0.521, 0.8966], ["O", "4e", 0.3428, 0.2349, 0.8931], ["O", "4e", 0.3445, 0.6144, 0.4894], ["O", "4e", 0.3914, 0.0367, 0.7418], ["O", "4e", 0.4591, 0.7464, 0.759]], "relaxed_in": "r²SCAN+U (U = 2.5 eV on Fe)", "before_relaxation": {"source": "a measured one from the Crystallography Open Database", "space_group": "P2_1/c", "cell": {"a": 7.958, "b": 9.931, "c": 9.105, "beta": 116.44}, "sites": [["K", "4e", 0.1569, 0.1334, 0.0748], ["Cu", "4e", 0.4227, 0.1201, 0.5532], ["Fe", "4e", 0.2284, 0.6254, 0.2427], ["P", "4e", 0.1189, 0.5886, 0.8511], ["P", "4e", 0.4868, 0.1594, 0.8587], ["O", "4e", 0.031, 0.5136, 0.2532], ["O", "4e", 0.0982, 0.7084, 0.7402], ["O", "4e", 0.1011, 0.6312, 0.0042], ["O", "4e", 0.3143, 0.5237, 0.8995], ["O", "4e", 0.3439, 0.2364, 0.8942], ["O", "4e", 0.345, 0.6142, 0.4875], ["O", "4e", 0.3906, 0.0376, 0.7423], ["O", "4e", 0.4571, 0.7465, 0.757]]}}, "values": {"formation_energy_eV_per_atom": -2.176, "energy_above_hull_meV_per_atom": 0, "band_gap_eV": 1.7, "gap_is_direct": false, "least_direct_gap_eV": 1.74, "density_g_per_cm3": 3.57, "volume_Å3_per_atom": 12.46, "magnetic_order": "antiferromagnetic", "kind_of_order_is_decided_in_this_method": true, "net_moment_μB_per_formula_unit": 0.0, "dimensions_of_bonding": 3, "is_polar": false, "nearest_neighbours_Å": {"P–O": 1.51, "Cu–O": 1.91, "Fe–O": 1.95, "K–O": 2.76}, "neighbours": {"K": "9 O at 2.76 to 3.18 Å [1 more O at 3.55 Å]", "Cu": "5 O at 1.91 to 2.21 Å", "Fe": "6 O at 1.95 to 2.19 Å [FeO₆ octahedron, uneven bonds, angles 84 to 95°]", "P1 and P2": "4 O at 1.51 to 1.57 Å", "O1": "1 P at 1.53 Å, 1 Fe at 1.97 Å (P–O–Fe 140°) and 2 K at 2.87 and 3.02 Å", "O2 and O3": "1 P at 1.53 Å, 1 Fe at 1.95 to 1.96 Å (P–O–Fe 139 to 143°) and 1 K at 2.76 to 2.97 Å", "O4": "1 P at 1.55 Å, 2 Cu at 1.91 and 2.21 Å and 1 K at 3.06 Å", "O5": "1 P at 1.53 Å, 1 Cu at 1.93 Å (P–O–Cu 120°) and 2 K at 2.84 and 2.91 Å", "O6": "1 P at 1.51 Å, 1 Fe at 2.01 Å (P–O–Fe 142°) and 1 K at 3.18 Å", "O7": "1 P at 1.57 Å, 1 Cu at 2.02 Å and 1 Fe at 2.08 Å", "O8": "1 P at 1.57 Å, 1 Cu at 1.99 Å, 1 Fe at 2.19 Å and 1 K at 3.00 Å"}, "shortest_distances_of_other_pairs_Å": {"Cu–Cu": 3.07, "K–Cu": 3.26, "K–P": 3.43, "K–K": 3.53, "Cu–Fe": 3.61, "K–Fe": 3.94}, "lowest_mixture_of_other_formulas": [{"formula": "KFeP2O7", "space_group": "P2_1/c", "share_of_atoms": 0.846, "formation_energy_eV_per_atom": -2.406, "structure_is_from": "the Materials Project"}, {"formula": "CuO", "space_group": "C2/c", "share_of_atoms": 0.154, "formation_energy_eV_per_atom": -0.845, "structure_is_from": "the Materials Project"}], "energy_above_that_mixture_meV_per_atom": -11}, "measured": ["Measured at an unlisted temperature: a = 7.958 Å, b = 9.931 Å, c = 9.105 Å and β = 116.44° (Badri et al., Journal of Solid State Chemistry, 2011; COD 1563289). The relaxed volume is 0.6% larger. In the measured cell, the relaxed fractional coordinates put every atom within 0.04 Å of its measured place.", "Measured: volume 12.39 Å³/atom (293 K, diffraction)."], "notes_on_the_results": {"notes": ["Through its 5 O, Cu shares edges with 1 Cu and 1 P, and corners with 2 Fe and 3 P. Through its 6 O, Fe shares corners with 2 Cu and 6 P. Through its 4 O, P1 shares corners with 2 Cu and 3 Fe. Through its 4 O, P2 shares an edge with 1 Cu, and corners with 1 Cu and 3 Fe. That count leaves out K.", "The formation energy is relative to bcc K, fcc Cu, Fe's fitted energy, black P (measured enthalpies usually start from red P or else from white P, which lies higher) and O₂'s fitted energy.", "The relaxed crystal is itself among the listed phases, one from the Materials Project, and the Materials Project or the COD lists a sample in its space group.", "Occupations of the d shells' natural orbitals, out of 1 for each spin, with U = 2.5 eV on Fe: Fe, majority 1.00, 0.99 × 4 and minority 0.22, 0.21, 0.10, 0.09, 0.08.", "The crystal has moments on Cu, which has no U, and in our tests on such compounds the gap in r²SCAN+U was typically a third of HSE06's."]}, "run_times": {"relaxation_and_ground_state": ["The learned potential PET-OMat, first guess at the structure, which DFT may not use (52 atoms): 14 s on 4 vCPUs (AMD EPYC).", "r²SCAN+U single point, 3 runs (52 atoms, spin-polarised): from 43 s (20 k-points) to 3.4 min (72 k-points) on 4 vCPUs (Intel Xeon), summing to 6.1 min.", "r²SCAN+U relaxation (52 atoms, 20 k-points, spin-polarised, 6 steps): 6 s on one H100 GPU.", "r²SCAN+U single point, 27 runs: from 12 s (52 atoms, 20 k-points, light settings) to 93 s (104 atoms, 36 k-points, spin-polarised) on 16 vCPUs (AMD EPYC), summing to 16 min.", "r²SCAN+U relaxation (104 atoms, 12 k-points, spin-polarised, 6 steps): 94 s on 16 vCPUs (AMD EPYC).", "r²SCAN+U single point with band energies, 2 runs (104 atoms, 36 k-points, spin-polarised): 2.0 min (bands at 20 k-points) and 3.4 min (bands at 37 k-points) on 16 vCPUs (AMD EPYC).", "Together these used 6.5 vCPU-hours and 6 s of an H100."]}}